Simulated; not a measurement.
{"material": "Pnma CaZrO₃(010) on P-6m2 WC(10-10)", "what": "A dielectric film's permittivity, and the inverse capacitance of its ideal interface, calculated in r²SCAN+rVV10", "check_against_measurements": "The interface capacitance from this method failed its check against measurements, so it is only an ideal, abrupt interface's and shouldn't be taken for a real device's. On six measured capacitors it did worse than guessing, being about 60 m²/F too low for two of amorphous Al₂O₃, for which sapphire stood in, and from 7 too low to 9 too high for the others. The permittivities were far better than guessing, but also missed the bars that were set beforehand: the static one through a few crystals with soft modes, and the electronic one narrowly.", "cell": {"method": "Both lattices are from r²SCAN+rVV10 in VASP, and the electrode is strained to fit the film. This is the pair's smallest fit, whose faces needn't be those that would grow. The learned potential PET-MAD, with D3's dispersion, relaxed 32 placings and chose the endings and how the two lie. r²SCAN+rVV10 in our DFT code then relaxed the stack to 0.01 eV/Å, within any symmetry that it nearly had, and with the electrode's last 3 Å held where that potential left it. The DFT runs have no spin. It wasn't searched for unstable modes, and nothing tests whether the two would react.", "film": {"bulk_lattice_lengths_A": [5.766, 7.999, 5.572], "atoms": 70, "thickness_between_outer_atoms_A": 26.7, "plane_at_the_interface_before_relaxing": "2 Zr and 2 O"}, "electrode": {"bulk_lattice_lengths_A": [2.905, 2.905, 2.833], "atoms": 32, "thickness_between_outer_atoms_A": 8.4, "plane_at_the_interface_before_relaxing": "4 C", "strain_in_the_plane": "−0.8% and −1.7%"}, "shortest_distance_across": "1.43 Å, from the electrode's C to the film's O"}, "definitions": "The permittivity is along the film's normal. For a film of thickness t, 1/C per area is t/(ε ε₀) plus this one interface's inverse capacitance, and a capacitor's other interface adds its own. t counts from where the film would begin if all its atoms had the density of its middle, and each Å by which that plane is moved into the film adds 11.29/ε m²/F. A negative value only means that the film acts thinner than t. The added oxide thickness is the same quantity in Å of SiO₂. The electrode's imperfect screening is included. A small part of that, the Fermi level's rise within its bands, was worked out from its levels outside the program. Here t counts from 0.90 Å above the electrode's highest atom. Our DFT code's own output counts t from the input's dielectric_boundary, midway between the two sides, and lacks that small part, so it prints another value.", "with_relaxed_ions": {"method": "r²SCAN+rVV10, on 5×5 k-points with 0.15 eV of Gaussian smearing. A charged sheet over the film draws in 3×10¹² electrons per cm², and the values come from a straight line through the potential's change in the film. The ions relax in its field, at 0 K, with the film free along its normal and in shear but clamped in its plane. Constant forces cancel those that the first relaxation left.", "program": "Our DFT code (PAW, 500 eV)", "known_error": "The permittivity was a median of 4% from measurements at room temperature, on 39 crystals, but four of the five measured above 30 came out 18 to 110% too high. The inverse capacitance failed its check, and in trials on about 40 stacks a thicker film, a tighter relaxation or an electrode's finer k-mesh moved it by up to 0.8 m²/F, but for one that then fell into another structure.", "warnings": ["Some of these results are doubtful; see the notes after them."], "errors_from_the_lines_bend_and_any_leak_alone": {"permittivity": 0.5, "inverse_capacitance_m2_per_F": 0.04}, "static_permittivity": 47.5, "inverse_interface_capacitance_m2_per_F": 1.4, "added_oxide_thickness_A": 0.5, "notes_on_the_results": {"warnings": ["The gate stack's results may be inaccurate because the permittivity varies by 1.1% near the middle of the film. Use a thicker film of one material.", "So high a permittivity rests on a soft mode, and is very sensitive to the lattice and the temperature."]}}, "with_frozen_ions": {"method": "r²SCAN+rVV10, on 5×5 k-points with 0.15 eV of Gaussian smearing. A charged sheet over the film draws in 3×10¹² electrons per cm², and the values come from a straight line through the potential's change in the film. The ions are frozen.", "program": "Our DFT code (PAW, 500 eV)", "known_error": "The permittivity was 5% too high on average, against 36 measured crystals. This inverse capacitance wasn't compared with measurements. A k-mesh twice as fine moved it by up to 0.3 m²/F on ten electrodes. VASP repeated it within 0.5 on five of the six stacks that had a value in both codes.", "errors_from_the_lines_bend_and_any_leak_alone": {"permittivity": 0.005, "inverse_capacitance_m2_per_F": 0.04}, "electronic_permittivity": 4.23, "inverse_interface_capacitance_m2_per_F": 0.2, "added_oxide_thickness_A": 0.1}, "bulk_crystal": {"method": "The dielectric response of the film's bulk crystal in r²SCAN+rVV10, along the film's normal, at 0 K and in a fixed cell", "program": "our DFT code", "known_error": "Against measurements, the electronic value was 5% too high on average (41 crystals). The static one was a median of 5% off (43), but up to 60% too high where a mode is soft, and over three times too high in rutile.", "warnings": ["Some of these results are doubtful; see the notes after them."], "pressure_at_this_lattice_GPa": -0.7, "static_permittivity": 49.4, "electronic_permittivity": 4.23, "notes_on_the_results": {"warnings": ["The static dielectric tensor may be off by 0.2% because a polar mode is soft. Rerun with .accuracy('high') and without any SCF tolerance, then compare the two tensors."]}}, "structure": {"about": "As relaxed above. The first 70 atoms are the film's.", "cell_in_the_plane_A": [[5.572, 0.0], [0.0, 5.766]], "symbols": "Ca Ca O O O O Zr Zr O O Ca Ca O O O O Zr Zr O O Ca Ca O O O O Zr Zr O O Ca Ca O O O O Zr Zr O O Ca Ca O O O O Zr Zr O O Ca Ca O O O O Zr Zr O O Ca Ca O O O O Zr Zr O O W C W C W C W C W C W C W C W C W C W C W C W C W C W C W C W C", "positions_A": "3.00 0.51 42.23; 5.52 3.39 42.23; 3.41 2.74 42.41; 5.11 5.62 42.41; 1.13 1.92 40.90; 1.82 4.80 40.90; 0.10 0.17 40.48; 2.85 3.05 40.48; 4.62 4.11 40.05; 3.91 1.23 40.05; 2.93 5.61 38.43; 5.59 2.73 38.43; 2.27 3.28 38.44; 0.68 0.40 38.44; 3.97 1.31 36.91; 4.56 4.19 36.91; 2.87 3.03 36.45; 0.08 0.15 36.45; 1.77 4.77 35.99; 1.18 1.89 35.99; 2.79 0.45 34.45; 0.16 3.34 34.45; 3.48 2.79 34.45; 5.05 5.67 34.45; 1.18 1.88 32.92; 1.77 4.76 32.92; 0.08 0.15 32.46; 2.87 3.04 32.46; 4.56 4.19 32.00; 3.97 1.30 32.00; 2.95 5.62 30.46; 5.58 2.73 30.46; 2.26 3.28 30.46; 0.69 0.40 30.46; 3.97 1.31 28.92; 4.56 4.19 28.93; 2.87 3.04 28.47; 0.09 0.15 28.47; 1.77 4.77 28.01; 1.18 1.88 28.01; 2.80 0.45 26.47; 0.16 3.34 26.47; 3.48 2.80 26.47; 5.05 5.67 26.47; 1.18 1.88 24.93; 1.77 4.77 24.93; 0.08 0.15 24.48; 2.87 3.04 24.47; 4.56 4.19 24.01; 3.96 1.30 24.03; 2.94 5.62 22.49; 5.58 2.74 22.46; 2.27 3.28 22.47; 0.69 0.39 22.49; 3.96 1.31 20.98; 4.55 4.18 20.90; 2.86 3.02 20.48; 5.65 5.92 20.49; 1.75 4.75 20.01; 1.18 1.88 20.07; 2.76 0.45 18.52; 0.13 3.28 18.47; 3.47 2.69 18.46; 5.04 0.11 18.50; 1.30 1.77 17.04; 1.72 4.69 17.03; 0.14 5.89 16.54; 2.85 3.13 16.50; 4.62 4.15 16.49; 3.74 0.95 15.69; 4.70 0.42 6.00; 0.52 1.86 6.75; 4.70 1.87 8.45; 0.52 0.42 9.30; 4.70 0.42 10.99; 0.52 1.86 11.82; 4.72 1.88 13.51; 0.53 0.41 14.23; 4.70 3.31 6.00; 0.52 4.75 6.75; 4.70 4.75 8.45; 0.52 3.31 9.30; 4.70 3.31 10.99; 0.52 4.75 11.83; 4.72 4.73 13.54; 0.57 3.31 14.15; 1.92 0.42 6.00; 3.31 1.86 6.75; 1.92 1.87 8.45; 3.31 0.42 9.30; 1.92 0.42 10.98; 3.31 1.86 11.83; 1.91 1.87 13.48; 3.37 0.48 14.40; 1.92 3.31 6.00; 3.31 4.75 6.75; 1.92 4.75 8.45; 3.31 3.31 9.30; 1.92 3.31 10.99; 3.31 4.75 11.85; 1.91 4.74 13.53; 3.28 3.28 14.21"}, "run_times": ["structure search with the learned potential PET-MAD and D3 (102 atoms): 162 s on 16 vCPUs (AMD EPYC).", "r²SCAN+rVV10 relaxation of the stack in our DFT code (102 atoms): 552 s on 16 vCPUs (AMD EPYC).", "r²SCAN+rVV10 gating of the stack with frozen ions in our DFT code (102 atoms): 674 s on 16 vCPUs (AMD EPYC).", "r²SCAN+rVV10 gating of the stack with relaxed ions in our DFT code (102 atoms): 1,116 s on 32 vCPUs (AMD EPYC).", "r²SCAN+rVV10 dielectric response of the bulk crystal in our DFT code (20 atoms): 109 s on 16 vCPUs (AMD EPYC)."]}